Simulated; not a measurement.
{"formula": "Gd4IrCd", "space_group": "F-43m", "property": "Mössbauer parameters", "of": {"nucleus": "193Ir"}, "method": {"name": "r²SCAN", "program": "dft", "known_error": "These runs use the DFT code's usual PAW data, as the ground state did."}, "notes": ["The hyperfine field rests on the calculated magnetic order, leaves out its orbital and dipolar parts, which can be as large, and isn't given as a value. It has hardly been tested at this nucleus, and may be several times off.", "Spin–orbit coupling is left out, which can move the gradients at and beside Gd and Ir. In our tests it moved some heavy elements' by next to nothing, and Bi's in Bi₂Se₃ by over half.", "The gradients are those of the magnetic state, whose order, uneven filling of the orbitals or slight distortion can give a site a gradient or an asymmetry that the structure's symmetry forbids.", "A range runs over a site's atoms, which the magnetic state makes differ.", "The remaining notes are on the crystal's structure and ground state.", "r²SCAN can choose the wrong magnetic order in a metal."], "caution": "The crystal's structure or ground state is in some doubt; see the notes after the results.", "structure": {"cell": {"a": 13.733}, "sites": [["Gd", "16e", 0.098, 0.098, 0.098], ["Gd", "24f", 0.3115, 0, 0], ["Gd", "24g", 0.5594, 0.25, 0.25], ["Ir", "16e", 0.8911, 0.8911, 0.8911], ["Cd", "16e", 0.3295, 0.3295, 0.3295]], "relaxed_in": "r²SCAN", "starting_structure": "a calculated one from the Open Quantum Materials Database"}, "values": {"sites": {"Ir": {"isomer_shift_mm_per_s": {"from": 2.77, "to": 2.95}, "quadrupole_splitting_mm_per_s": {"from": 3.53, "to": 4.14}, "Vzz_1e21_V_per_m2": {"from": 22.9, "to": 26.8}, "asymmetry": {"from": 0.0, "to": 0.14}, "Vzz_axis": "along ⟨111⟩", "contact_hyperfine_field_T": null}}}, "ground_state": {"method": "r²SCAN", "program": "dft", "energy_above_hull_meV_per_atom": 0, "magnetic_order": "ferrimagnetic", "kind_of_order_is_decided_in_this_method": false}, "notes_on_the_results": {"notes": ["The parameters are for atoms at rest. Velocities are for the γ ray of 73 keV. The splitting has the sign of eQVzz, for the ground level's tabulated quadrupole moment Q of +751 mb (Stone, IAEA, INDC(NDS)-0833, 2021).", "At Ir the calculation gives a contact hyperfine field of −137.8 to +20.7 T, counted as positive along the crystal's net spin moment.", "By Löwdin's projections in the DFT code, Ir's d orbitals hold 8.11 electrons, and dxy + dx²−y² − (dxz + dyz)/2 − dz² is −0.03, with z along the axis of Vzz. These counts move charge from anions to cations, so they compare only between sites with like neighbours, and to about 0.03 electron. A positive imbalance makes Vzz more positive, but uneven p orbitals, which aren't counted, often outweigh it.", "The isomer shift is against Ir metal, from the density at the nucleus by a straight line that is fitted to the measured shifts of 7 sites. So few sites make the known error itself unsure, and five of them are complex ions, which we calculated in salts of our own choice.", "The remaining notes are on the crystal's structure and ground state.", "The magnetic order is undecided, since the lowest states are too close to rank with confidence.", "In its magnetic order, a distortion strains the crystal by up to 0.7% and shifts atoms by up to 0.05 Å, which is averaged out in the structure that is given."]}, "run_times": {"this_property": ["r²SCAN single point with electric field gradients (24 atoms, 7×7×7 k-mesh, spin-polarised): 13 min on 16 vCPUs (Intel Xeon).", "r²SCAN single point with electric field gradients on a coarser k-mesh as a check (24 atoms, 5×5×5 k-mesh, spin-polarised): 5.6 min on 16 vCPUs (Intel Xeon).", "r²SCAN single point (24 atoms, 5×5×5 k-mesh, spin-polarised): 2.6 min on 16 vCPUs (AMD EPYC).", "Together these used 5.6 vCPU-hours."]}}